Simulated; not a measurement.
{"formula": "Sr2AuIn2", "space_group": "Amm2", "property": "electric field gradients and quadrupole couplings", "method": {"name": "r²SCAN", "program": "dft", "known_error": "These runs use's own PAW data, which differ from the ground state's."}, "notes": ["The gradients are for atoms at rest. Vzz is the tensor's principal value of largest size. A coupling is the size of eQVzz/h, for the isotope's tabulated quadrupole moment Q (Stone, IAEA, INDC(NDS)-0833, 2021). A site's number counts its element's sites in the structure's order.", "Spin–orbit coupling is left out, which can move the gradients at and beside Au and In. In our tests it moved some heavy elements' by next to nothing, and Bi's in Bi₂Se₃ by over half."], "caution": "Some of these results are doubtful; see the notes after them.", "structure": {"cell": {"a": 4.098, "b": 4.814, "c": 15.104}, "sites": [["Sr", "2a", 0, 0, 0], ["Sr", "2a", 0, 0, 0.2481], ["Au", "2b", 0.5, 0, 0.4237], ["In", "2b", 0.5, 0, 0.6188], ["In", "2b", 0.5, 0, 0.8233]], "relaxed_in": "r²SCAN", "starting_structure": "a calculated one from the Alexandria database"}, "values": {"sites": {"Sr1": {"Vzz_1e21_V_per_m2": 2.89, "asymmetry": 0.47, "isotope": "87Sr", "quadrupole_coupling_size_MHz": 21.3, "highest_NQR_line_MHz": 3.49}, "Sr2": {"Vzz_1e21_V_per_m2": 2.23, "asymmetry": 0.22, "isotope": "87Sr", "quadrupole_coupling_size_MHz": 16.5, "highest_NQR_line_MHz": 2.74}, "Au": {"Vzz_1e21_V_per_m2": 37.6, "asymmetry": 0.21, "Vzz_axis": "along a", "isotope": "197Au", "quadrupole_coupling_size_MHz": 497, "highest_NQR_line_MHz": 250}, "In1": {"Vzz_1e21_V_per_m2": 9.84, "asymmetry": 0.49, "isotope": "115In", "quadrupole_coupling_size_MHz": 184, "highest_NQR_line_MHz": 30.0}, "In2": {"Vzz_1e21_V_per_m2": 9.63, "asymmetry": 0.71, "isotope": "115In", "quadrupole_coupling_size_MHz": 180, "highest_NQR_line_MHz": 28.7}}}, "ground_state": {"method": "r²SCAN", "program": "dft", "energy_above_hull_meV_per_atom": 78, "magnetic_order": "none"}, "notes_on_the_results": {"notes": ["By Löwdin's projections in the DFT code, Au's d orbitals hold 9.67 electrons, and dxy + dx²−y² − (dxz + dyz)/2 − dz² is −0.04, with z along the axis of Vzz. These counts move charge from anions to cations, so they compare only between sites with like neighbours, and to about 0.03 electron. A positive imbalance makes Vzz more positive, but uneven p orbitals, which aren't counted, often outweigh it.", "The gradient at Au is less sure than the known error says. Those of linear gold(I) were 11 to 38% too small, and those of square-planar gold(III) up to 1.9 mm/s off, most of all where the measured one is near zero.", "At Sr1, Sr2, In1 and In2, a coarser mesh of k-points may change the gradient by up to a quarter, or by 0.04 × 10²¹ V/m² where it is small."]}, "run_times": {"this_property": ["r²SCAN single point with electric field gradients (5 atoms, 2,688 k-points): 5.0 min on 4 vCPUs (Intel Xeon).", "r²SCAN single point with electric field gradients on a coarser k-mesh as a check (5 atoms, 1,188 k-points): 59 s on 4 vCPUs (Intel Xeon).", "r²SCAN single point (5 atoms, 560 k-points): 42 s on 4 vCPUs (Intel Xeon).", "Together these used 27 vCPU-minutes."]}}